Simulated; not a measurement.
{"formula": "V2O5", "space_group": "C2/m", "property": "point defect", "of": {"defect": "F on O's site", "site": ["O", "4i", 0.1467, 0, 0.4811]}, "method": {"name": "HSE06 supercell at one k-point, with the atoms held where r²SCAN+rVV10 left them after a search in PBEsol, and corrected for its size", "program": "VASP 6.6.1, with our DFT code for the band gap and the permittivities, and pydefect 0.10.1 for the correction", "known_error": "Twenty donors' levels were 0.13 eV from measured ones on average, but the eight deeper than 0.1 eV were 0.3 off and the worst 1.2."}, "notes": ["Charges from +1 to −1 were calculated, in a supercell of 70 atoms whose images lie 10.4 Å apart. There, at one mean-value k-point, away from Γ, VASP relaxed nine defect structures with PBEsol, and then, with r²SCAN+rVV10, the best at each charge that the defect held. A relaxation stops, often at its first step in the second functional, once it is predicted to gain under 4 meV more in the first or 8 meV in the second, and that gain is counted. One that runs out of steps may have up to 50 meV left. The size correction (after Kumagai and Oba) uses a static permittivity of 5 to 25 by axis. Of three sites it is on the one that is lowest at a charge of +1, by 0.32 and 0.39 eV in PBEsol. Its other charges were started only there, and on another site its levels may differ.", "Only the nearest neighbours are listed, so longer bonds may be left out.", "In such a compound of V, HSE06's gap may be too wide as well as too narrow, and the levels' depths err with it.", "The remaining notes are on the crystal's structure and ground state.", "The gap in r²SCAN+rVV10 is typically 20 to 30% too narrow, by our tests."], "caution": "Some of these results are doubtful; see the notes after them.", "structure": {"cell": {"a": 11.509, "b": 3.539, "c": 4.241, "beta": 90.38}, "sites": [["V", "4i", 0.1483, 0, 0.1091], ["O", "2a", 0, 0, 0], ["O", "4i", 0.1467, 0, 0.4811], ["O", "4i", 0.3186, 0, 0.9988]], "relaxed_in": "r²SCAN+rVV10", "starting_structure": "a calculated one from the Materials Project"}, "values": {"host_band_gap_eV": 3.14, "stable_charges": [1, 0], "further_charges_may_be_stable": true, "transition_levels": [{"charges": "+1/0", "above_valence_band_eV": 2.32, "below_conduction_band_eV": 0.82}]}, "ground_state": {"method": "r²SCAN+rVV10", "program": "our DFT code", "energy_above_hull_meV_per_atom": 15, "magnetic_order": "none"}, "notes_on_the_results": {"notes": ["VASP then ran HSE06 on three of the defect's structures and on the perfect cell, with the atoms held. Those are the states that were stable in r²SCAN or might become so, and the hybrid hasn't tested any other charge. The valence-band top is the perfect cell's highest level, moved by r²SCAN's step from its k-point to the true top, and the gap of 3.1 eV is HSE06's by our DFT code.", "As the Fermi level rises through the gap, the defect's charge goes from +1 to 0. (+1/0) lies 2.32 eV above the valence-band top and 0.82 eV below the conduction-band bottom. No negative state was found to be stable in the gap (but no starting structure put a second electron into the first one's distortion).", "Counting from the valence-band top, the study from r²SCAN+rVV10's energies, in the same gap, has (+1/0) at 2.62 eV. That study's energy at a charge of 0 isn't plain r²SCAN's, whose self-interaction tends to spread a carrier. The trapped electron's energy is taken from its orbital, as calculated in the same structure without that carrier.", "At a charge of +1, it has 1 V at 1.75 Å, where O had 1 V at 1.58 Å. At a charge of 0, with one unpaired electron and 71% of the atoms' spin on two V, it has 1 V at 1.75 Å, where O had 1 V at 1.58 Å.", "At a charge of 0, HSE06 leaves a force of 1.6 eV/Å, net of any in the perfect cell, on an atom, so that state might gain up to some tenths of an eV by relaxing. With self-interaction taken out, the study in r²SCAN traps an electron 0.51 eV from the conduction-band bottom, at a charge of 0. Methods can differ by half an eV or more on such a carrier, even on one structure.", "At a charge of −1 the extra electrons spread widely from each of the search's usual starting structures that settled in PBEsol, whose conduction band lies too low. So three distorted starting structures were relaxed again at a k-point where that band lies 0.13 eV higher. None gave a settled structure with those electrons localised in the gap. A DX centre isn't ruled out.", "The remaining notes are on the crystal's structure and ground state.", "The crystal's relaxation began in space group P-1 with 14 atoms in the primitive cell, and ended within 0.03 Å of the higher symmetry of space group C2/m.", "The crystal lies 15 meV per atom above another structure of this formula, one from our own calculations in space group P4/n."]}, "run_times": {"this_property": ["Our DFT code, r²SCAN single point, 2 runs (7 atoms): 4 s (120 k-points) and 8 s (480 k-points) on 4 vCPUs (AMD EPYC).", "Our DFT code, r²SCAN single point with band energies, 3 runs (7 atoms): from 4 s (192 k-points, bands at 4 k-points) to 7 s (120 k-points, bands at 165 k-points) on 4 vCPUs, summing to 16 s.", "Our DFT code, HSE06 single point with band energies (7 atoms, 120 k-points, bands at 3 k-points): 30 s on 16 vCPUs (AMD EPYC).", "Our DFT code, r²SCAN DFPT Γ-point phonons, permittivity and Born charges with their ground state (7 atoms, 200 k-points, further k-points of its own for the field's response): 40 s on 4 vCPUs (Intel Xeon 6975P-C).", "pydefect, finite-size charge corrections, 12 runs: 2 to 3 s each on 4 vCPUs (AMD EPYC), summing to 31 s.", "Its runs, timed or not, include those on the perfect crystal, and the semilocal search for the defect's structures."]}}